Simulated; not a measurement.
{"formula": "Rb3NaIr2O8", "space_group": "C2/m", "property": "electric field gradients and quadrupole couplings", "method": {"name": "r²SCAN", "program": "dft", "known_error": "These runs use the DFT code's usual PAW data, as the ground state did."}, "notes": ["The gradients are for atoms at rest. Vzz is the tensor's principal value of largest size. A coupling is the size of eQVzz/h, for the isotope's tabulated quadrupole moment Q (Stone, IAEA, INDC(NDS)-0833, 2021). A site's number counts its element's sites in the structure's order.", "Spin–orbit coupling is left out, which can move the gradients at and beside Ir. In our tests it moved some heavy elements' by next to nothing, and Bi's in Bi₂Se₃ by over half.", "The gradients are those of the magnetic state, whose order, uneven filling of the orbitals or slight distortion can give a site a gradient or an asymmetry that the structure's symmetry forbids. Where it makes a site's atoms differ, the largest is given. An NQR line leaves out the hyperfine field of that order, which would split it.", "The gradient at Ir depends on how its open d shell is filled, which spin–orbit coupling, left out here, can change. In our tests on four salts of Fe with nearly degenerate d orbitals, the splittings were mostly 1.6 to 3 times too large.", "The remaining notes are on the crystal's structure and ground state.", "The magnetic orders were compared without spin–orbit coupling, which is strong on Ir, and can change which is lowest.", "r²SCAN can choose the wrong magnetic order, or give one to a crystal that really has none."], "caution": "The crystal's structure or ground state is in some doubt; see the notes after the results.", "structure": {"cell": {"a": 10.408, "b": 6.114, "c": 8.018, "beta": 93.62}, "sites": [["Rb", "2a", 0, 0, 0], ["Rb", "4i", 0.3395, 0, 0.6554], ["Na", "2c", 0, 0, 0.5], ["Ir", "4i", 0.3328, 0, 0.2164], ["O", "4i", 0.187, 0, 0.333], ["O", "4i", 0.3506, 0, 0.9995], ["O", "8j", 0.1057, 0.2417, 0.7025]], "relaxed_in": "r²SCAN", "starting_structure": "a calculated one, made by putting other elements into a structure from the Materials Project or the Crystallography Open Database and relaxing it with the learned potential PET-OMat"}, "values": {"sites": {"Rb1": {"Vzz_1e21_V_per_m2": -5.19, "asymmetry": 0.16, "isotope": "87Rb", "quadrupole_coupling_size_MHz": 16.8, "highest_NQR_line_MHz": 8.42}, "Rb2": {"Vzz_1e21_V_per_m2": -1.07, "asymmetry": 0.38, "isotope": "87Rb", "quadrupole_coupling_size_MHz": 3.46, "highest_NQR_line_MHz": 1.77}, "Na": {"Vzz_1e21_V_per_m2": -0.53, "asymmetry": 0.26, "isotope": "23Na", "quadrupole_coupling_size_MHz": 1.34, "highest_NQR_line_MHz": 0.677}, "Ir": {"Vzz_1e21_V_per_m2": -11.8, "asymmetry": 0.66, "Vzz_axis": "at 66° to its shortest bond (to O)", "isotope": "191Ir", "quadrupole_coupling_size_MHz": 233, "highest_NQR_line_MHz": 125}, "O1": {"Vzz_1e21_V_per_m2": 13.5, "asymmetry": 0.18, "isotope": "17O", "quadrupole_coupling_size_MHz": 8.36, "highest_NQR_line_MHz": 2.49}, "O2": {"Vzz_1e21_V_per_m2": 9.83, "asymmetry": 0.51, "isotope": "17O", "quadrupole_coupling_size_MHz": 6.09, "highest_NQR_line_MHz": 1.75}, "O3": {"Vzz_1e21_V_per_m2": 13.1, "asymmetry": 0.51, "isotope": "17O", "quadrupole_coupling_size_MHz": 8.13, "highest_NQR_line_MHz": 2.33}}}, "ground_state": {"method": "r²SCAN", "program": "dft", "energy_above_hull_meV_per_atom": 115, "magnetic_order": "antiferromagnetic"}, "notes_on_the_results": {"notes": ["By Löwdin's projections in the DFT code, Ir's d orbitals hold 6.68 electrons, and dxy + dx²−y² − (dxz + dyz)/2 − dz² is −0.26, with z along the axis of Vzz. These counts move charge from anions to cations, so they compare only between sites with like neighbours, and to about 0.03 electron. A positive imbalance makes Vzz more positive, but uneven p orbitals, which aren't counted, often outweigh it.", "The gradient at Ir is less sure than the known error says.", "The remaining notes are on the crystal's structure and ground state.", "The crystal's relaxation began in space group P-3m1 with 14 atoms in the primitive cell, and didn't keep that symmetry.", "Without a U, the gap in r²SCAN of a compound with moments on an open d shell can be several times too narrow."]}, "run_times": {"this_property": ["r²SCAN single point with electric field gradients (28 atoms, 72 k-points, spin-polarised): 1.9 min on 16 vCPUs (Intel Xeon).", "r²SCAN single point (28 atoms, 72 k-points, spin-polarised): 2.7 min on 16 vCPUs (Intel Xeon).", "Together these used 74 vCPU-minutes."]}}